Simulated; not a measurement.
{"formula": "Pb2InI5", "space_group": "I4/mcm", "property": "large polarons", "method": {"name": "r²SCAN+rVV10, by Fröhlich's model and Feynman's solution of it, from the band masses, the Born charges and the vibrations at Γ, with the response to a field in r²SCAN", "program": "dft", "known_error": "In our tests on six simple semiconductors and halides, the electrons' coupling lay within 20% of the value that follows from measurements in five (listed by Devreese, arXiv:cond-mat/0004497) and was half of it in CuCl (whose measured phonon we took from memory), and holes, edges of d or f bands and compounds of Pb, Bi or Po weren't tested."}, "notes": ["Spin–orbit coupling is left out. Where an edge is made of the levels of Pb or In or I, other than s levels, it can change that carrier's mass severalfold, and the other values change with the mass.", "Masses are in electron masses, at the polar phonons' energy from each band edge, and α is the Fröhlich coupling. The model leaves out short-range forces, which can trap a carrier whatever its α.", "Here k is in the reciprocal vectors of the cell that is given.", "The remaining notes are on the crystal's structure and ground state.", "Without spin–orbit coupling, the gap in r²SCAN+rVV10 of a halide of Tl or Pb is typically about 10% too narrow.", "With spin–orbit coupling a gap in r²SCAN+rVV10 is usually too narrow, so it needn't be nearer the real one than the gap without."], "caution": "Some of these results are doubtful; see the notes after them.", "structure": {"cell": {"a": 8.856, "c": 15.089}, "sites": [["Pb", "8h", 0.1605, 0.6605, 0], ["In", "4a", 0, 0, 0.25], ["I", "4c", 0, 0, 0], ["I", "16l", 0.1565, 0.6565, 0.3575]], "relaxed_in": "r²SCAN+rVV10", "starting_structure": "a calculated one from the Materials Project"}, "values": {"electron_frohlich_coupling": null, "electron_polaron_binding_meV": null, "electron_polaron_mass_m_e": null, "hole_frohlich_coupling": null, "hole_polaron_binding_meV": null, "hole_polaron_mass_m_e": null, "mean_longitudinal_polar_phonon_meV": null}, "ground_state": {"method": "r²SCAN+rVV10", "program": "dft", "energy_above_hull_meV_per_atom": 16, "magnetic_order": "none"}, "notes_on_the_results": {"notes": ["A polar vibration is so soft that the coupling depends on small errors in the forces. The lowest polar one lies at 10 cm⁻¹, and its kinetic energy is 54% In, 34% I and 12% Pb. Adding (2.5 meV)² to the square of each vibration's energy changes the coupling by more than our limit of 8%.", "ε∞ is 7.40 and ε₀ is too large to be sure of, and 1/ε∞ − 1/ε₀, as a mean over directions, is 0.133. The longitudinal polar modes that screen most lie between 7 and 15 meV. Of all this, only ε∞ counts as a value.", "Electrons, at the zone-boundary point k = (0, 0, 1): the conductivity mass is 0.41, and α uses ⟨√m⟩² = 0.53. Summed over the polar modes, α is 3.54, and with a mean phonon of 11 meV the length √(ħ/2mω) is 25.8 Å. The polaron is bound by 39.8 meV, and its mass is 1.4. With the band's anisotropy, the coupling is taken to add to the polaron's mass as α = 4.77 would in a round band. By direction and band, the masses run from about 0.27 to 5.6 or more, so one mass stands for them only roughly. At 0.42 Å⁻¹ from this edge the band is still within 0.04 eV of it, where even the heaviest fitted mass would put it 0.12 eV away. So the band is flatter along that way than the model takes it to be, or has another valley there, and these carriers' values are rough. None of these numbers for the electrons counts as a value, since they rest on that soft vibration.", "Holes, at Γ: the conductivity mass is 0.56, and α uses ⟨√m⟩² = 0.56. Summed over the polar modes, α is 3.56, and with a mean phonon of 11 meV the length √(ħ/2mω) is 24.8 Å. The polaron is bound by 41.0 meV, and its mass is 1.2. Another valley at the zone-boundary point k = (0.5, 0.5, 0), 0.05 eV further from the gap, is left out. None of these numbers for the holes counts as a value, since they rest on that soft vibration.", "The lowest vibration at Γ, at 10 cm⁻¹, is too near zero to tell whether the crystal would distort."]}, "run_times": {"this_property": ["r²SCAN+rVV10 finite-difference Γ-point phonons with their ground state (16 atoms, 3×3×3 k-mesh): 64 s on 16 vCPUs (AMD EPYC).", "r²SCAN DFPT permittivity and Born charges with their ground state (16 atoms, 3×3×3 k-mesh, further k-points of its own for the field's response): 44 s on 16 vCPUs (AMD EPYC).", "r²SCAN+rVV10 single point with band energies, 4 runs (16 atoms, 16 k-points): from 8 s (bands at 19 k-points) to 19 s (bands at 49 k-points) on 16 vCPUs, summing to 52 s.", "Together these used 43 vCPU-minutes."]}}